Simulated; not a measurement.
{"formula": "Ca8Ru3N8", "space_group": "C2/m", "property": "band gap", "method": {"name": "HSE06, without phonons or spin–orbit coupling", "program": "dft", "known_error": "In our one test on a magnet of a 4d or 5d metal HSE06's gap was about 2 eV wider than the measured one, and in 44 magnetic insulators of 3d metals it missed by 0.7 eV on average."}, "notes": ["Whether the gap is direct is judged in the zone of the magnetic cell, which is twice as large as the crystal's primitive cell and folds its bands.", "An atomic sphere holds only a third to three quarters of a 4d or 5d ion's spin.", "The remaining notes are on the crystal's structure and ground state.", "r²SCAN can choose the wrong magnetic order, or give one to a crystal that really has none."], "caution": "Some of these results are doubtful; see the notes after them.", "values": {"band_gap_eV": 0.72, "gap_type": "indirect", "least_direct_gap_eV": 0.76, "sizes_of_the_largest_moments_within_atomic_spheres_μB": {"Ru": 0.41, "N": 0.15}}, "structure": {"cell": {"a": 17.967, "b": 4.964, "c": 7.23, "beta": 104.99}, "sites": [["Ca", "4i", 0.0998, 0, 0.4661], ["Ca", "4i", 0.1643, 0, 0.9732], ["Ca", "4i", 0.3017, 0, 0.6958], ["Ca", "4i", 0.4773, 0, 0.2556], ["Ru", "2a", 0, 0, 0], ["Ru", "4i", 0.3121, 0, 0.287], ["N", "4i", 0.0261, 0, 0.7742], ["N", "4i", 0.2144, 0, 0.3292], ["N", "4i", 0.3288, 0, 0.0494], ["N", "4i", 0.4016, 0, 0.5077]], "relaxed_in": "r²SCAN", "starting_structure": "a guess, made by putting other elements into a known structure and scaling its cell"}, "ground_state": {"method": "r²SCAN", "program": "dft", "energy_above_hull_meV_per_atom": 52, "band_gap_eV": 0.07, "magnetic_order": "antiferromagnetic"}, "notes_on_the_results": {"notes": ["HSE06 can hold up moments and open a false gap in a compound of a 4d or 5d metal that is really a metal, as many ruthenates and molybdates are.", "The remaining notes are on the crystal's structure and ground state.", "Calculated moments can open a gap as narrow as this crystal's in one that is really a metal, as r²SCAN's do in TaSe₂, though a real gap may also be wider.", "The ground state leaves out spin–orbit coupling, which is strong on Ru, and can change or remove the moments, and with them the order and any gap."]}, "run_times": {"this_property": ["HSE06 single point with band energies, 5 runs (38 atoms, 12 k-points, spin-polarised): from 74 s (bands at 6 k-points) to 1.9 min (bands at 15 k-points) on 32 vCPUs, summing to 8.4 min.", "PBEsol+U single point, 3 runs (38 atoms, 6 k-points, spin-polarised): 20 to 22 s each on 4 vCPUs (AMD EPYC), summing to 63 s.", "PBEsol+U search for the lowest filling of the orbitals (38 atoms, 6 k-points, spin-polarised, light settings): 16 min on 4 vCPUs (AMD EPYC).", "Together these used 5.6 vCPU-hours."]}}